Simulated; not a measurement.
{"reaction": "BMe2(tBu) → BMe2 + tBu", "what": "Loss of tBu from (tert-butyl)dimethylborane as a radical, in the gas", "ligands": {"Me": "methyl", "tBu": "tert-butyl"}, "about": "Each species is calculated as one uncharged molecule in vacuum, in its lowest form found, whatever its form in a real solid, liquid or vapour. Molecules are chosen to fill series, and some have never been made.", "series": ["Loss of tBu from MMe2(tBu) as a radical, in the gas", "Loss of X from BMe2X as a radical, in the gas", "Loss of tBu from B(tBu)Z2 as a radical, in the gas"], "method": {"program": "The DFT code, in Gaussian basis sets, with all electrons and scalar relativity (X2C).", "structures": "Shapes, conformers and spins were searched with the learned potential OrbMol-v2. The lowest few of each spin were then relaxed in PBE0-D3(BJ), which also gave the harmonic vibrations. That used x2c-TZVPPall on C and H, and the energies' basis on other atoms.", "energies": "Single points on those structures, each with a search for lower electronic states, in x2c-TZVPPall (quadruple zeta from K on) with added diffuse functions, and with no counterpoise correction. Open shells are unrestricted, and so is a singlet where that lowers it. Each species has the spin that is lowest in ωB97M-V, which is the main method. ωB97M(2) is a double hybrid.", "CCSD(T)": "On restricted Hartree–Fock orbitals, in x2c-TZVPPall, plus MP2's change on going to x2c-QZVPPall with added diffuse functions. Hf to Hg instead have cc-pwCVTZ-PP and cc-pwCVQZ-PP, with core potentials. The valence is correlated, with any shells just under it, and the rest is frozen. It isn't extrapolated to a complete basis.", "thermal_terms": "An ideal gas at 1 bar, of rigid rotors with PBE0-D3(BJ)'s unscaled harmonic vibrations. The entropy of modes under about 100 cm⁻¹ is damped by Grimme's formula. Only one conformer counts, so entropies and free energies of floppy molecules are rough. All the methods share these terms, and the spin–orbit shift.", "charges_and_bond_orders": "Intrinsic charges and spin populations come from the DFT code's own form of intrinsic atomic orbitals, and bond orders are Wiberg–Mayer indices in similar orbitals.", "spin_orbit_coupling": "Only degenerate radicals' first-order lowering is counted, from their PBE0 orbitals, or for a free atom from the DFT code's built-in PBE atom."}, "check_against_measurements": "This reaction counts as unchecked, as the check had too few cases like it. On 36 measured main-group bond enthalpies (nearly all to H, halogens or alkyls, and none of them to Ga or In), ωB97M-V is off by a mean of 10 kJ/mol (3.1%), and passes the marks that were set beforehand.", "check_of_the_search": "Of 139 random reactions that were searched again, with 2.5 times the effort and other random starts, 0 of 263 species and 2 of 32 saddles came out over 4 kJ/mol lower. The largest fall in a barrier was 41 kJ/mol (13%). The reaction enthalpies moved by a mean of 0.1 kJ/mol (0.04%). That leaves out 1 whose repeat hadn't ended.", "products_less_reactants": {"enthalpy_at_298_K_kJ_per_mol": {"ωB97M-V": 394.8, "PBE0-D3(BJ)": 366.3, "r²SCAN-D4": 346.7, "ωB97M(2)": 397.4, "CCSD(T)": 393.5}, "agreement": "The 5 values agree on its sign. They span 51 kJ/mol, or 13% of ωB97M-V's.", "its_parts_kJ_per_mol": {"ωB97M-V electronic energy": 411.2, "spin–orbit shift": 0.0, "PBE0-D3(BJ) zero-point energy": -21.2, "heating to 298 K": 4.8}, "PBE0-D3(BJ)_entropy_at_298_K_J_per_mol_K": 197, "ωB97M-V_Gibbs_energy_at_1_bar_kJ_per_mol": {"298 K": 336, "500 K": 295, "700 K": 255}, "D3(BJ)_dispersion's_part_of_PBE0's_value_kJ_per_mol": 16.2}, "the_broken_bond_in_PBE0-D3(BJ)": {"ligand": "tBu", "distances_Å": {"B–C": 1.59}, "bond_order": 0.94, "relaxed_force_constant_N_per_m": 331, "ligand's_intrinsic_charge_e": -0.12, "ligand's_Bader_charge_e": -0.65, "electronic_energy_to_part_the_unrelaxed_fragments_kJ_per_mol": 435, "their_relaxation_afterwards_kJ_per_mol": {"the rest": -8, "the ligand": -44}}, "ceilings_on_the_rate": {"method": "A rough ceiling, as no path was searched: the equilibrium constant, times the rate at which the two products would rejoin if every collision of hard spheres 5 Å across did so, and at most kT/h. A barrier to rejoining, a change of spin or the need to line up makes the real rate lower, perhaps by powers of ten. It's the forward rate alone, in the high-pressure limit, so a small molecule at a reactor's pressure can be far slower, and a surface far faster. The rates aren't checked against measurements, and an error of 10 kJ/mol changes one 8-fold at 300 °C. The methods share their entropies, whose error can be tenfold too, and isn't in the spread.", "200 °C": {"log10_of_the_rate_per_s": {"ωB97M-V": -23.3, "PBE0-D3(BJ)": -20.2, "r²SCAN-D4": -18.0, "ωB97M(2)": -23.6, "CCSD(T)": -23.2}, "spread_across_methods_in_powers_of_ten": 5.6, "in_ωB97M-V": {"set_by": "the products' parting", "ΔH_kJ_per_mol": 394, "log10_of_the_prefactor_of_exp(−ΔH/RT)_per_s": 20.2}}, "300 °C": {"log10_of_the_rate_per_s": {"ωB97M-V": -15.7, "PBE0-D3(BJ)": -13.1, "r²SCAN-D4": -11.3, "ωB97M(2)": -16.0, "CCSD(T)": -15.6}, "spread_across_methods_in_powers_of_ten": 4.6, "in_ωB97M-V": {"set_by": "the products' parting", "ΔH_kJ_per_mol": 393, "log10_of_the_prefactor_of_exp(−ΔH/RT)_per_s": 20.1}}, "400 °C": {"log10_of_the_rate_per_s": {"ωB97M-V": -10.4, "PBE0-D3(BJ)": -8.2, "r²SCAN-D4": -6.7, "ωB97M(2)": -10.6, "CCSD(T)": -10.3}, "spread_across_methods_in_powers_of_ten": 3.9, "in_ωB97M-V": {"set_by": "the products' parting", "ΔH_kJ_per_mol": 392, "log10_of_the_prefactor_of_exp(−ΔH/RT)_per_s": 20.0}}}, "species": [{"species": "BMe2(tBu)", "name": "(tert-butyl)dimethylborane", "formula": "C6H15B", "spin": "singlet", "starts_relaxed": {"by the learned potential": 24, "by DFT, until clearly higher": 1}, "in_PBE0-D3(BJ)": {"bonds_to_the_centre": [{"ligand": "Me", "count": 2, "distances_Å": {"B–C": 1.569}, "bond_order": 1.03, "relaxed_force_constant_N_per_m": 362, "ligand's_intrinsic_charge_e": -0.13}, {"ligand": "tBu", "count": 1, "distances_Å": {"B–C": 1.59}, "bond_order": 0.94, "relaxed_force_constant_N_per_m": 331, "ligand's_intrinsic_charge_e": -0.12}], "angles_degrees": {"C–B–C": [119, 120]}, "centre's_charge_e": {"intrinsic": 0.38, "Bader": 1.98}, "dipole_moment_D": 0.14, "highest_filled_level_eV": -7.66, "orbital_gap_eV": 7.38, "zero_point_energy_kJ_per_mol": 520.4, "entropy_at_298_K_J_per_mol_K": 407, "strongest_harmonic_infrared_bands_[cm⁻¹,km/mol]": [[1114, 71], [1325, 180], [3025, 104], [3093, 72], [3115, 76]], "atoms_Å": "B 0.000 0.000 0.000; C -1.004 1.091 -0.514; H -0.948 2.004 0.088; H -2.030 0.727 -0.374; H -0.886 1.355 -1.565; C 1.001 -0.654 -1.014; H 1.452 -1.596 -0.701; H 1.826 0.063 -1.138; H 0.570 -0.774 -2.011; C 1.385 -0.678 2.078; C -0.023 -0.465 1.520; C -0.752 -1.820 1.492; C -0.785 0.479 2.446; H 1.335 -1.073 3.099; H 1.962 -1.386 1.480; H 1.946 0.259 2.118; H -0.229 -2.552 0.873; H -0.817 -2.227 2.507; H -1.774 -1.725 1.113; H -0.306 1.461 2.502; H -1.814 0.632 2.116; H -0.822 0.076 3.464"}}, {"species": "BMe2", "name": "dimethylboron", "formula": "C2H6B", "spin": "doublet", "⟨S²⟩_in_ωB97M-V": 0.751, "starts_relaxed": {"by the learned potential": 16, "by DFT, until clearly higher": 1}, "in_PBE0-D3(BJ)": {"bonds_to_the_centre": [{"ligand": "Me", "count": 2, "distances_Å": {"B–C": 1.544}, "bond_order": 1.09, "relaxed_force_constant_N_per_m": 382, "ligand's_intrinsic_charge_e": -0.12}], "angles_degrees": {"C–B–C": [129]}, "centre's_charge_e": {"intrinsic": 0.25, "Bader": 1.37}, "centre's_intrinsic_spin_population": 0.91, "dipole_moment_D": 1.06, "highest_filled_level_eV": -4.94, "orbital_gap_eV": 4.09, "zero_point_energy_kJ_per_mol": 193.3, "entropy_at_298_K_J_per_mol_K": 291, "strongest_harmonic_infrared_bands_[cm⁻¹,km/mol]": [[1009, 20], [1174, 29], [1328, 125], [1450, 16], [3056, 39]], "atoms_Å": "B 0.000 0.000 0.000; C -0.591 -1.391 -0.316; H -1.678 -1.278 -0.183; H -0.285 -2.186 0.365; H -0.435 -1.714 -1.353; C 0.295 1.178 -0.953; H -0.325 1.179 -1.859; H 1.333 1.023 -1.287; H 0.269 2.165 -0.491"}}, {"species": "tBu", "name": "tert-butyl radical", "formula": "C4H9", "smiles": "C[C](C)C", "spin": "doublet", "⟨S²⟩_in_ωB97M-V": 0.754}], "run_times": ["search over shapes, conformers and spins, with the learned potential OrbMol-v2, 3 runs (9 to 22 atoms): 9 to 55 s each on 4 vCPUs (AMD EPYC).", "PBE0-D3(BJ) relaxations and vibrations, in the DFT code (22 atoms): 88 s on 8 vCPUs (AMD EPYC).", "single points in four functionals, with PBE0's charges and bond orders, in the DFT code (22 atoms): 109 s on 8 vCPUs (AMD EPYC).", "PBE0-D3(BJ) relaxations and vibrations, in the DFT code, 2 runs (9 to 13 atoms): 42 to 55 s each on 4 vCPUs (AMD EPYC).", "single points in four functionals, with PBE0's charges and bond orders, in the DFT code, 2 runs (9 to 13 atoms): 39 to 56 s each on 4 vCPUs (AMD EPYC).", "CCSD(T) in a triple-zeta basis, and MP2 in a quadruple-zeta one, in the DFT code (22 atoms): 325 s on 16 vCPUs (AMD EPYC).", "CCSD(T) in a triple-zeta basis, and MP2 in a quadruple-zeta one, in the DFT code, 2 runs (9 to 13 atoms): 32 to 83 s each on 8 vCPUs (AMD EPYC).", "PBE0-D3(BJ) single points of the two unrelaxed fragments, in the DFT code (9 atoms): 6 s on 4 vCPUs (AMD EPYC)."]}